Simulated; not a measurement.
{"material": "amorphous SiO₂/largely crystalline HfO₂ with an oxide layer of 75% Lu and 25% Rb", "family": "dipole layers between amorphous silica and largely crystalline hafnia", "design": {"dopant": "Rb", "codopant": "Lu", "share": 75}, "added_cations_1e14_per_cm2": {"Lu": 5.44, "Rb": 1.81}, "method": "Learned potentials made this structure. NEP89 quenched the two films, and PET-MAD relaxed them, and then, with every mass set to 25 u, melted the middle of the stack at 5000 K, held it at 3200 K for 4.5 ps, cooled it to 1400 K in 9 ps and then to 100 K, and relaxed it. r²SCAN at 500 eV (PAW, Γ point, dipole correction) then relaxed it for up to 12 steps, towards 0.12 eV/Å. Atoms tagged 0 stayed where the potentials put them, and those tagged 2 moved as one body. The undoped stacks' and crystalline oxides' values were calculated beforehand in the DFT code, with the same PAW files. A threshold shift is the vacuum step of a blank, which is the same stack with a layer of HfO₂, less this stack's.", "check_against_measurements": "This method missed its check: for six elements, differences between mean shifts were 0.32 V off, where 0.25 was allowed and predicting no change gives 0.44. That supports a large change's direction, and not its size. The other quantities are unchecked. No measured shift was compared for Lu. No measured shift was compared for Rb.", "limits": "There is no silicon channel, gate metal or fixed charge, and the layer was put at the interface by hand. The potentials have no explicit long-range electrostatics. PET-MAD's energies favour large dipoles more than r²SCAN's do, so it probably exaggerates differences between layers. The slab's free faces can set its gap. The melt's height is fixed by an assumed volume for each oxide, which the added thickness mostly repeats.", "note": "This is one small glass. Its step scatters from glass to glass by 0.6 to 1.2 V, depending on the layer, so only the mean of many is a prediction. A state's shares are as the DFT code divides it among the atoms, and another division would give other shares.", "zero_of_the_shifts": "The blank only adds HfO₂ to HfO₂, which should shift nothing, yet its vacuum step lies 0.26 ± 0.05 V from that of the stack with no layer, for an unknown cause. So the zero of these shifts is unsure by about that much, and those from the blank were mostly more negative than the measured ones.", "threshold_shift_of_all_cells_V": {"mean": -0.663, "standard_error": 0.092, "cells": 127, "mean_from_the_stack_with_no_layer": -0.401}, "r2SCAN": {"vacuum_step_hafnia_less_silica_eV": -1.214, "slab_gap_eV": 4.404, "highest_filled_state_shares": {"O": 0.88, "Si": 0.0, "Hf": 0.04, "Rb": 0.0, "Lu": 0.07}, "lowest_empty_state_shares": {"O": 0.4, "Si": 0.0, "Hf": 0.6, "Rb": 0.0, "Lu": 0.0}, "threshold_shift_V": -0.209, "largest_force_left_eV_per_angstrom": 0.117, "dopants": {"Lu": {"effective_coordination_number": 5.1, "oxygen_bond_angstrom": 2.18, "share_of_its_oxygens_on_Si": 0.52, "share_of_its_oxygens_on_Hf": 0.48}, "Rb": {"effective_coordination_number": 6.42, "oxygen_bond_angstrom": 3.029, "share_of_its_oxygens_on_Si": 0.46, "share_of_its_oxygens_on_Hf": 0.69}}, "Si_O_Si_bridges": 41, "oxygens_on_one_Si": 14, "O_O_bonds": 0}, "structure_from_the_learned_potentials": {"cell_angstrom": [10.5, 10.5, 29.0], "elements": "O O Si O O O O O O Si Si O Si Si Si O O O Si O O O Si O O O Si Si O O Si O O O Si O Si O O Si O O O O O Si O Si O Si Si O O Si Si Si O O O O O Si O O O O Si Si O O O O Hf Hf O Hf O O Hf O Hf O O Hf Hf O Hf O Hf O O O O O O Hf O O O O O Hf O Hf O O Hf Hf O O Hf O O O O O O O O O Hf O O O O Hf O O Hf Hf Hf O O Hf O Hf Hf O O O O O Hf O O O O O Rb O Lu Lu O Lu O Rb O Lu O Lu Lu O", "tags": "100001000111110101000100000111101001000111011101100111001001000100101010111212121111222121222211111122111121212122212122121122121111222222221122111111111111111111", "positions_angstrom": [[5.445, 4.314, 10.101], [2.27, 1.735, 8.314], [4.449, 5.534, 6.117], [8.019, 7.15, 5.124], [8.524, 3.012, 6.349], [10.376, 7.194, 10.482], [5.318, 6.712, 5.376], [0.569, 9.319, 8.564], [6.514, 10.289, 7.614], [3.015, 0.803, 9.419], [3.155, 6.756, 11.752], [5.882, 8.515, 9.664], [3.663, 1.346, 11.687], [10.486, 8.266, 15.199], [6.81, 8.898, 8.432], [6.66, 2.566, 16.37], [5.598, 1.404, 5.751], [8.342, 9.062, 9.084], [6.651, 0.181, 6.016], [6.735, 7.722, 7.322], [9.37, 0.597, 7.768], [10.465, 6.982, 16.232], [8.494, 4.187, 7.461], [1.124, 5.967, 8.24], [9.398, 8.479, 6.815], [2.342, 7.92, 7.093], [1.857, 1.486, 6.727], [9.624, 3.584, 10.196], [4.403, 1.229, 10.194], [3.437, 5.396, 12.62], [9.987, 1.29, 12.48], [7.057, 4.287, 8.162], [6.011, 4.395, 12.527], [2.818, 5.676, 6.023], [5.484, 4.293, 8.506], [3.809, 2.85, 12.208], [4.62, 2.615, 6.249], [8.17, 0.663, 5.58], [8.886, 5.684, 7.045], [6.122, 7.751, 11.093], [2.187, 7.807, 12.448], [8.131, 4.031, 10.771], [1.88, 10.378, 6.495], [4.627, 7.436, 11.595], [2.199, 0.853, 10.884], [0.889, 6.092, 9.881], [4.791, 5.529, 7.712], [4.431, 4.157, 12.97], [7.131, 8.564, 12.015], [1.972, 9.331, 7.728], [1.638, 6.504, 6.773], [9.999, 2.248, 11.094], [3.714, 0.243, 12.835], [6.697, 4.734, 11.08], [9.27, 1.555, 6.445], [6.573, 7.714, 5.702], [2.441, 6.273, 10.376], [0.367, 1.914, 6.168], [4.869, 4.063, 5.517], [10.076, 10.189, 12.008], [4.868, 2.918, 7.851], [9.285, 6.987, 6.163], [3.149, 9.836, 8.72], [8.729, 1.72, 13.393], [9.59, 3.572, 8.489], [6.321, 9.27, 5.23], [8.314, 9.761, 16.61], [9.541, 9.507, 8.071], [7.612, 0.219, 15.573], [3.066, 2.214, 5.93], [0.313, 4.652, 10.464], [0.346, 6.641, 5.772], [4.831, 4.312, 19.77], [8.374, 4.4, 19.695], [10.105, 0.464, 20.172], [3.127, 0.742, 22.339], [6.699, 8.474, 19.716], [8.377, 9.834, 21.86], [4.89, 9.558, 19.679], [6.626, 7.429, 23.873], [10.159, 1.8, 18.53], [3.149, 3.164, 19.97], [10.154, 5.754, 20.162], [6.548, 1.83, 18.389], [10.127, 5.99, 22.35], [3.123, 4.616, 23.823], [8.38, 3.325, 23.446], [4.615, 5.533, 18.126], [4.878, 8.577, 23.444], [4.682, 8.181, 18.102], [1.378, 7.106, 22.057], [4.876, 1.861, 22.053], [4.878, 7.108, 22.055], [3.125, 9.866, 23.807], [8.62, 5.758, 18.027], [8.301, 9.61, 19.845], [1.36, 2.868, 18.232], [9.504, 7.715, 14.016], [1.54, 8.145, 18.197], [9.932, 8.444, 19.537], [10.126, 7.428, 23.873], [3.127, 5.989, 22.35], [6.691, 0.519, 20.164], [1.42, 4.245, 19.782], [2.933, 1.409, 16.352], [6.571, 3.21, 19.883], [6.626, 5.992, 22.347], [3.103, 1.672, 18.317], [10.131, 2.176, 23.866], [10.012, 1.788, 16.382], [8.377, 8.58, 23.445], [4.954, 0.44, 18.218], [8.382, 4.584, 21.867], [1.381, 1.86, 22.048], [1.373, 9.832, 21.86], [8.353, 0.156, 18.05], [6.629, 9.872, 23.816], [3.053, 0.429, 20.064], [4.882, 9.833, 21.861], [10.132, 4.618, 23.824], [1.378, 9.577, 19.689], [3.127, 2.172, 23.873], [6.645, 5.697, 20.091], [10.13, 3.24, 20.026], [4.873, 4.582, 21.867], [4.876, 3.325, 23.448], [7.765, 8.284, 16.945], [6.628, 4.619, 23.818], [10.394, 6.829, 18.371], [3.143, 6.994, 18.695], [8.393, 2.265, 15.296], [3.156, 5.714, 20.276], [8.376, 7.109, 22.056], [10.129, 0.741, 22.34], [6.627, 2.179, 23.869], [1.377, 8.576, 23.444], [6.627, 0.743, 22.341], [3.13, 7.426, 23.876], [10.126, 9.87, 23.815], [8.378, 1.86, 22.053], [3.143, 8.436, 20.123], [6.474, 5.878, 16.19], [1.38, 3.325, 23.446], [1.377, 4.581, 21.865], [4.305, 3.959, 14.541], [9.88, 9.512, 16.132], [4.789, 2.962, 18.101], [1.519, 5.609, 18.261], [1.328, 4.162, 14.538], [0.811, 1.284, 13.515], [9.192, 8.266, 11.876], [6.469, 6.912, 18.137], [6.939, 6.322, 10.881], [5.28, 4.188, 16.321], [8.406, 2.832, 18.305], [4.958, 10.014, 15.271], [8.872, 4.17, 15.059], [8.464, 6.062, 15.679], [1.314, 9.091, 14.722], [1.764, 9.816, 12.643], [1.142, 0.578, 15.751], [1.235, 0.332, 18.107]]}, "structure_after_r2SCAN": {"cell_angstrom": [10.5, 10.5, 29.0], "elements": "O O Si O O O O O O Si Si O Si Si Si O O O Si O O O Si O O O Si Si O O Si O O O Si O Si O O Si O O O O O Si O Si O Si Si O O Si Si Si O O O O O Si O O O O Si Si O O O O Hf Hf O Hf O O Hf O Hf O O Hf Hf O Hf O Hf O O O O O O Hf O O O O O Hf O Hf O O Hf Hf O O Hf O O O O O O O O O Hf O O O O Hf O O Hf Hf Hf O O Hf O Hf Hf O O O O O Hf O O O O O Rb O Lu Lu O Lu O Rb O Lu O Lu Lu O", "tags": "100001000111110101000100000111101001000111011101100111001001000100101010111212121111222121222211111122111121212122212122121122121111222222221122111111111111111111", "positions_angstrom": [[5.469, 4.334, 10.099], [2.27, 1.735, 8.314], [4.449, 5.534, 6.117], [8.019, 7.15, 5.124], [8.524, 3.012, 6.349], [10.377, 7.302, 10.376], [5.318, 6.712, 5.376], [0.569, 9.319, 8.564], [6.514, 10.289, 7.614], [3.079, 0.824, 9.373], [3.159, 6.77, 11.689], [5.853, 8.547, 9.645], [3.802, 1.336, 11.606], [10.633, 8.602, 14.941], [6.81, 8.898, 8.432], [6.848, 2.961, 16.031], [5.598, 1.404, 5.751], [8.344, 9.064, 9.1], [6.651, 0.181, 6.016], [6.735, 7.722, 7.322], [9.37, 0.597, 7.768], [10.616, 7.31, 15.936], [8.494, 4.187, 7.461], [1.124, 5.967, 8.24], [9.398, 8.479, 6.815], [2.342, 7.92, 7.093], [1.857, 1.486, 6.727], [9.667, 3.667, 10.156], [4.5, 1.224, 10.095], [3.412, 5.324, 12.38], [10.164, 1.406, 12.272], [7.057, 4.287, 8.162], [6.059, 4.488, 12.507], [2.818, 5.676, 6.023], [5.484, 4.293, 8.506], [4.013, 2.796, 12.193], [4.62, 2.615, 6.249], [8.17, 0.663, 5.58], [8.886, 5.684, 7.045], [6.109, 7.781, 11.07], [2.206, 7.766, 12.479], [8.173, 4.077, 10.765], [1.88, 10.378, 6.495], [4.635, 7.442, 11.588], [2.298, 0.932, 10.833], [0.892, 6.177, 9.851], [4.791, 5.529, 7.712], [4.463, 4.201, 12.87], [7.095, 8.622, 11.989], [1.972, 9.331, 7.728], [1.638, 6.504, 6.773], [10.148, 2.3, 10.883], [3.853, 0.159, 12.669], [6.74, 4.787, 11.047], [9.27, 1.555, 6.445], [6.573, 7.714, 5.702], [2.445, 6.435, 10.277], [0.367, 1.914, 6.168], [4.869, 4.063, 5.517], [10.189, 10.306, 11.812], [4.868, 2.918, 7.851], [9.285, 6.987, 6.163], [3.149, 9.836, 8.72], [8.909, 1.932, 13.13], [9.59, 3.572, 8.489], [6.321, 9.27, 5.23], [8.473, 10.167, 16.274], [9.541, 9.507, 8.071], [7.748, 0.59, 15.228], [3.066, 2.214, 5.93], [0.312, 4.766, 10.455], [0.346, 6.641, 5.772], [5.002, 4.743, 19.4], [8.548, 4.814, 19.321], [10.274, 0.905, 19.799], [3.304, 1.189, 21.952], [6.861, 8.914, 19.355], [8.554, 10.281, 21.473], [5.055, 9.98, 19.305], [6.802, 7.876, 23.486], [10.348, 2.235, 18.156], [3.321, 3.595, 19.608], [10.336, 6.186, 19.797], [6.726, 2.252, 18.029], [10.303, 6.437, 21.963], [3.3, 5.063, 23.437], [8.557, 3.772, 23.059], [4.783, 5.957, 17.745], [5.055, 9.024, 23.057], [4.846, 8.612, 17.724], [1.555, 7.553, 21.671], [5.052, 2.308, 21.666], [5.054, 7.555, 21.668], [3.302, 10.313, 23.42], [8.775, 6.156, 17.672], [8.463, 10.045, 19.469], [1.554, 3.31, 17.832], [9.625, 8.058, 13.776], [1.685, 8.57, 17.837], [10.096, 8.88, 19.189], [10.302, 7.875, 23.486], [3.304, 6.436, 21.963], [6.883, 0.966, 19.792], [1.607, 4.675, 19.4], [3.118, 1.755, 16.012], [6.75, 3.652, 19.507], [6.803, 6.439, 21.96], [3.29, 2.084, 17.943], [10.308, 2.623, 23.48], [10.212, 2.203, 16.009], [8.554, 9.027, 23.058], [5.146, 0.857, 17.857], [8.559, 5.031, 21.48], [1.558, 2.307, 21.661], [1.549, 10.279, 21.473], [8.538, 0.593, 17.682], [6.806, 10.319, 23.429], [3.228, 0.854, 19.682], [5.059, 10.28, 21.474], [10.308, 5.065, 23.437], [1.532, 10.006, 19.32], [3.304, 2.619, 23.486], [6.808, 6.136, 19.718], [10.322, 3.677, 19.642], [5.049, 5.029, 21.48], [5.053, 3.772, 23.061], [7.944, 8.699, 16.652], [6.804, 5.066, 23.431], [10.539, 7.254, 18.046], [3.305, 7.434, 18.311], [8.566, 2.625, 14.962], [3.329, 6.153, 19.888], [8.552, 7.556, 21.669], [10.306, 1.188, 21.953], [6.804, 2.626, 23.482], [1.554, 9.023, 23.057], [6.804, 1.19, 21.954], [3.306, 7.873, 23.489], [10.303, 10.317, 23.428], [8.555, 2.307, 21.666], [3.308, 8.862, 19.743], [6.628, 6.339, 15.804], [1.556, 3.772, 23.059], [1.554, 5.028, 21.478], [4.278, 4.172, 14.445], [10.035, 9.89, 15.805], [4.967, 3.378, 17.752], [1.682, 6.038, 17.878], [1.485, 4.593, 14.932], [0.988, 1.393, 13.265], [9.164, 8.463, 11.65], [6.636, 7.332, 17.791], [6.955, 6.378, 10.807], [5.496, 4.603, 16.006], [8.589, 3.254, 17.943], [5.135, 10.206, 15.07], [8.995, 4.538, 14.689], [8.613, 6.439, 15.309], [1.519, 9.34, 14.544], [1.872, 9.82, 12.448], [1.329, 0.912, 15.42], [1.392, 0.756, 17.752]]}, "run_times": ["melt and quench of 2 cells with the learned potential PET-MAD, 64 runs (162 atoms): 2,003 to 5,338 s each on 4 vCPUs (AMD EPYC, Intel Xeon).", "r²SCAN relaxation, 128 runs (162 atoms): 145 to 901 s each on 16 vCPUs (AMD EPYC, Intel Xeon).", "HSE06 single point, 4 runs (162 atoms): 586 to 920 s each on 16 vCPUs (AMD EPYC, Intel Xeon)."]}